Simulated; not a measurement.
{"formula": "NaAlF4", "space_group": "Cmcm", "property": "surface energy and band edges", "of": {"face": "(0 0 1)", "termination": "half a plane of F, with NaAlF at 1.31 Å beneath it as cut"}, "method": {"name": "r²SCAN on a slab, with HSE06 for the band edges that are marked so", "program": "dft", "known_error": "In our tests on ten faces, ionisation energies were on average 0.4 eV off in HSE06 and 0.8 in r²SCAN, and up to 1.1 and 1.7 too low (MgO), and seven faces' affinities 0.3 and 0.4 eV off on average, and up to 0.9 and 1.2; the surface energy is untested."}, "notes": ["The band edges are the crystal's own, and leave out the face's states in the gap.", "The cut leaves half of one plane on each side, and a face that ends in a whole plane can have very different values.", "The cut breaks 11.1 Na–F (2.31 to 2.36 Å) and 7.4 Al–F (1.78 to 1.83 Å) bonds per nm², for the two new faces together.", "The slab is bare and stoichiometric. A learned potential (PET-OMat) chose its cut and starting positions, from which r²SCAN relaxed it, with its middle held. A reconstruction may have been missed.", "The remaining notes are on the crystal's structure and ground state.", "The gap of a halide in r²SCAN is typically 25 to 35% too narrow, by our tests."], "caution": "Some of these results are doubtful; see the notes after them.", "values": {"surface_energy_J_per_m2": 0.71, "ionisation_energy_eV": 10.27, "electron_affinity_eV": 2.54, "ionisation_energy_hse06_eV": 11.41, "electron_affinity_hse06_eV": 2.22, "gap_at_face_eV": 6.35, "filled_surface_states_above_valence_top_eV": 1.01, "empty_surface_states_below_conduction_bottom_eV": 0.38, "tensile_surface_stress_averaged_over_directions_N_per_m": 0.3, "outer_atoms_move_out_from_slab_middle_A": {"F": {"least": -0.39, "greatest": 0.07}}}, "structure": {"cell": {"a": 3.622, "b": 14.913, "c": 5.251}, "sites": [["Na", "4c", 0, 0.3046, 0.25], ["Al", "4c", 0, 0.0852, 0.25], ["F", "4a", 0, 0, 0], ["F", "4c", 0, 0.581, 0.25], ["F", "8f", 0, 0.1701, 0.487]], "relaxed_in": "r²SCAN", "starting_structure": "a measured one from the Crystallography Open Database", "slab": {"atoms": 72, "thickness_A": 15.8, "surface_cell": {"a": 3.62, "b": 14.91, "gamma": 90.0}}}, "ground_state": {"method": "r²SCAN", "program": "dft", "energy_above_hull_meV_per_atom": 2, "magnetic_order": "none"}, "notes_on_the_results": {"notes": ["Relaxing forms new Al–F bonds of 1.78 Å in place of severed ones.", "It moves F atoms by up to 2.4 Å, so the values are of a face that has rearranged, and may no longer end as it was cut.", "The gap is wider than any in our tests, so the band edges may be off by more than in those.", "Another cut of this face gives 0.76 J/m²."]}, "run_times": {"this_property": ["The learned potential PET-OMat, first guess at the structure, which DFT may not use (12 atoms): 10 s on 4 vCPUs (AMD EPYC).", "The learned potential PET-OMat, screening and relaxations of candidate slabs, 3 runs (at most 128 atoms): from 92 s (1 face) to 15 min (14 faces) on 16 vCPUs (AMD EPYC), summing to 20 min.", "r²SCAN relaxation in a fixed cell, 8 runs (cell with vacuum): from 6 s (36 atoms, 20 k-points, 2 steps) to 49 s (108 atoms, 8 k-points, 7 steps) on 16 vCPUs (AMD EPYC), summing to 3.4 min.", "r²SCAN single point, 9 runs: from 7 s (24 atoms, 45 k-points) to 23 s (36 atoms, 24 k-points, cell with vacuum) on 4 vCPUs, summing to 2.3 min.", "r²SCAN single point, 7 runs (cell with vacuum): from 8 s (48 atoms, 4 k-points) to 30 s (72 atoms, 12 k-points) on 16 vCPUs, summing to 2.4 min.", "r²SCAN single point with band energies, 4 runs (cell with vacuum): from 16 s (36 atoms, 24 k-points, bands at 33 k-points) to 70 s (108 atoms, 8 k-points, bands at 18 k-points) on 16 vCPUs, summing to 2.6 min.", "r²SCAN single point with band energies, 2 runs (12 atoms, bands at 1 k-point): 5 s (36 k-points) and 5 s (48 k-points) on 4 vCPUs (AMD EPYC).", "HSE06 single point, 5 runs: from 6 s (12 atoms, 36 k-points) to 54 s (72 atoms, 3 k-points, cell with vacuum) on 16 vCPUs, summing to 2.6 min.", "Together these used 8.4 vCPU-hours.", "These runs were for 4 cuts of its faces together."]}}